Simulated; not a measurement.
{"subject": "A step of wet etching: the Si–O bond of Si(OH)₃–OSi(OH)F₂, attacked in water by F⁻, with 3 further water molecules", "context": "The cluster is a free molecule that stands for one site of SiO₂, with no lattice to hold it. The etchant is met in ammonium fluoride and buffered HF. Clusters and etchants are crossed systematically, so this needn't be a workable etch, and one step's rate isn't a film's etch rate.", "cluster_smiles": "O[Si](F)(F)[O:2][Si:1](O)(O)O", "etchant_smiles": "[F-:3]", "numbered_atoms": "1 is the centre, 2 leaves it, and 3 or an atom like it attacks. Protons on N, O, S and halogens are free to move, so the names are of the starting forms.", "total_charge": -1, "method": {"search": "A learned potential (OrbMol-v2), with a correction for the solvent that we fitted to DFT, searched at random for the complexes, intermediates and saddles, with protons passing directly or by way of the other molecules. It kept only paths on which the named etchant breaks the named bond, though a water may bind the centre too, and which leave the cluster's other bonds whole. So an attack by another of the molecules, on another bond or on a capping group may be faster. Most of that search ran on a quicker network that we taught to copy the potential, which then refined the lowest. All structures are closed shells, so no path by way of radicals, or of the solid's own electrons and holes, was searched.", "structures_and_vibrations": "B3LYP-D4 in PySCF, in a C-PCM continuum of water with SMD's radii (but at least 2 Å for metals), then converged the lowest candidates, followed each saddle downhill to both its ends by relaxations in short steps, and gave the vibrations, by differences of its forces. Its basis is def2-SVP on H to F, and def2-TZVP on heavier atoms without the main groups' f functions, with diffuse functions on N, chalcogens and halogens. Every structure, vibration and energy here is from DFT or beyond. ", "energies": "Final energies are single points by PySCF, in the def2-TZVPD basis with density fitting, in SMD's continuum of water at 25 °C, with SMD18's radii for Br and I and at least 2 Å for each metal. Elements past Kr have def2's scalar-relativistic core potentials, and there is no other relativity, no spin–orbit coupling and no counterpoise correction. The second continuum is C-PCM, with 1.2 times the van der Waals radii (1.32 Å for H, and at least 2.4 Å for metals) and no surface tensions. The values in a vacuum are on the same structures. There most ions with two or more negative charges don't bind their last electrons, which only the basis holds in. CCSD(T) is a composite estimate of its basis limit in a vacuum, with ωB97M-V's solvation energy added: Hartree–Fock in quadruple zeta, MP2's correlation extrapolated from triple and quadruple zeta (both by PySCF), and Psi4's DLPNO-CCSD(T) less its local MP2 in triple zeta, with its normal cut-offs, but for a tight one on pairs and looser ones on triples. The bases are jun-cc-pV(n+d)Z for H, B to F and Al to Cl, cc-pwCVnZ for the d block, and aug-cc-pwCVnZ less its highest diffuse shell for the heavier p block, with core potentials from Cu on. The d block's outer cores and the heavier p block's d shells are correlated, and other cores are frozen. On 14 small reactions of ours, the local approximation was 0.014 eV (0.6% of their mean size) from canonical CCSD(T) on average, and at most 0.04 eV (3%), and bound every complex a little too weakly.", "charges_and_bond_orders": "Charges, Wiberg's bond orders (both in intrinsic atomic orbitals) and frontier levels are ωB97M-V's in SMD. Atoms are numbered by their lines in that point's own structure, and angles are in degrees.", "free_energies": "A free energy adds to each method's energy the zero-point and thermal terms of a rigid rotor and harmonic oscillator, with Grimme's free-rotor entropy for soft modes, at 1 mol/L. Each state is the lowest arrangement that was found for it, with no symmetry number or entropy of conformers, so values are for one bond. Changes of conformer and of hydrogen bonds, the moves of protons away from an intermediate's centre or within the reactants' and products' complexes, and a metal's uptake of water are all taken to be fast.", "barriers_and_rates": "The barrier is the largest rise in free energy along the path, from the separate reactants, their complex, or any intermediate that is reached before that rise's top. B3LYP-D4, with estimated thermal terms, judges which minima off the path are so reached. But where such a minimum seemed deep enough to raise the barrier, and its way in lay within about 30 kJ/mol of that top, ωB97M-V at 25 °C settles it for all methods. Every method's barrier is along the path that is lowest by ωB97M-V, which needn't be its own lowest. Rates are Eyring's, with no tunnelling or recrossing. The continuum is that of pure water at 25 °C at every temperature, which is a rough stand-in for a hot or concentrated bath, and its own entropy is counted in the energy. Bringing molecules together costs a gas's entropy here, so a barrier from the separate reactants probably grows too fast with temperature, by roughly 15 kJ/mol in 100 K, and these rates give no reliable activation energy."}, "known_errors": "These calculations missed their check against measurements, in every method. On 31 measured rates of molecules in water, ωB97M-V's barriers are 13 kJ/mol (17%) off on average, which is over a hundredfold in rate. It orders 49 of 53 clearly different pairs of molecules' rates rightly, but its differences are about as far off as the measured ones are large. Against 19 etch rates of Si, Ge and their compounds, each taken as one site's barrier, it's 27 kJ/mol (30%) off, and orders only 16 of 21 clear pairs rightly, so it doesn't predict selectivities. Its 22 activation energies are 30 kJ/mol (51%) too low on average. No molecule tested an oxidation, fluoride's attack on Si, or any bond of Si or Ge but Si–O, and nothing tested HfO₂, ZrO₂, a low-k film or any III–V compound but AlN. For Si–O bonds, ωB97M-V's barriers are 13 kJ/mol (19%) too high on average for four methylsiloxanes with H₃O⁺ and OH⁻, but 30 (30%) too low against six etch rates of silica. In our own tests, three new searches in place of the one, with an earlier and less thorough way of following them up, moved 102 barriers by 4 kJ/mol (6%) on average, 13 of them by over 10, and by at most 26. Converging and vibrating the structures again in a triple-zeta basis on every atom moved 21 smaller cases' barriers by 1.2 kJ/mol (1.4%) on average, and by at most 4. The forces leave out the grid's response. Adding it, on a finer grid, moved 34 structures' free energies by 0.3 kJ/mol on average (0.4% of a typical barrier), and by at most 3.", "separate_reactants": {"about": "The zero of every level is the cluster alone at 1 mol/L, and the etchant together with its waters at 1 mol/L, each in the continuum.", "cluster": {"centre": "Si2", "centre's_charge": 1.98, "centre's_neighbours": [{"atoms": "Si2–O5", "group": "O(Si), which leaves", "length_ang": 1.635, "bond_order": 0.66, "charge": -1.03, "hydrogen_bonds_accepted": 0}, {"atoms": "Si2–O1", "group": "OH", "length_ang": 1.626, "bond_order": 0.77, "charge": -0.91, "hydrogen_bonds_accepted": 0, "angle_from_the_leaving_atom": 111}, {"atoms": "Si2–O3", "group": "OH", "length_ang": 1.626, "bond_order": 0.77, "charge": -0.91, "hydrogen_bonds_accepted": 0, "angle_from_the_leaving_atom": 111}, {"atoms": "Si2–O4", "group": "OH", "length_ang": 1.631, "bond_order": 0.76, "charge": -0.91, "hydrogen_bonds_accepted": 0, "angle_from_the_leaving_atom": 104}], "highest_filled_eV": -11.676, "lowest_empty_eV": 0.455}, "etchant_with_its_waters": {"molecules": "F⁻ + 3 H₂O", "highest_filled_eV": -11.043, "imaginary_modes_counted_as_real_per_cm": ["44i"]}}, "mechanism": "associative: the centre takes a new group, and the bond breaks afterwards", "lowest_path_found": [{"point": "the reactants' complex", "molecules": "Si₂H₄O₅F₂ + F⁻ + 3 H₂O", "free_energy_at_25_C_kJ_per_mol": {"ωB97M-V": -7.9, "PBE0-D3(BJ)": -14.9, "r²SCAN-D4": -20.2, "LC-ωPBE-D3(BJ)": -4.2, "ωB97M-V in C-PCM": -17.6}, "energy_without_thermal_terms_by_ωB97M-V_kJ_per_mol": -89.6, "centre": "Si6", "centre's_charge": 1.94, "centre's_neighbours": [{"atoms": "Si6–O5", "group": "O(Si), which leaves", "length_ang": 1.655, "bond_order": 0.65, "charge": -1.03, "hydrogen_bonds_accepted": 0}, {"atoms": "Si6–O7", "group": "OH", "length_ang": 1.624, "bond_order": 0.79, "charge": -0.94, "hydrogen_bonds_accepted": 0, "angle_from_the_leaving_atom": 109}, {"atoms": "Si6–O8", "group": "OH", "length_ang": 1.618, "bond_order": 0.8, "charge": -0.93, "hydrogen_bonds_accepted": 0, "angle_from_the_leaving_atom": 110}, {"atoms": "Si6–O9", "group": "OH", "length_ang": 1.641, "bond_order": 0.73, "charge": -0.92, "hydrogen_bonds_accepted": 1, "angle_from_the_leaving_atom": 107}]}, {"point": "saddle 1", "what": "Between the two ends of its descents, Si6–F10 forms.", "unstable_mode_per_cm": "179i", "that_mode_mostly_changes": ["Si6–F10"], "free_energy_at_25_C_kJ_per_mol": {"ωB97M-V": 29.3, "PBE0-D3(BJ)": 29.9, "r²SCAN-D4": 21.3, "LC-ωPBE-D3(BJ)": 37.5, "ωB97M-V in C-PCM": 20.4}, "energy_without_thermal_terms_by_ωB97M-V_kJ_per_mol": -57.8, "centre": "Si6", "centre's_charge": 1.92, "centre's_neighbours": [{"atoms": "Si6–O5", "group": "O(Si), which leaves", "length_ang": 1.664, "bond_order": 0.62, "charge": -1.02, "hydrogen_bonds_accepted": 0}, {"atoms": "Si6–O7", "group": "OH", "length_ang": 1.644, "bond_order": 0.75, "charge": -0.92, "hydrogen_bonds_accepted": 0, "angle_from_the_leaving_atom": 99}, {"atoms": "Si6–O8", "group": "OH", "length_ang": 1.646, "bond_order": 0.73, "charge": -0.9, "hydrogen_bonds_accepted": 1, "angle_from_the_leaving_atom": 100}, {"atoms": "Si6–O9", "group": "OH", "length_ang": 1.657, "bond_order": 0.71, "charge": -0.9, "hydrogen_bonds_accepted": 1, "angle_from_the_leaving_atom": 99}, {"atoms": "Si6–F10", "group": "F", "length_ang": 2.301, "bond_order": 0.19, "charge": -0.72, "hydrogen_bonds_accepted": 1, "angle_from_the_leaving_atom": 175}]}, {"point": "intermediate 1", "what": "an adduct", "molecules": "Si₂H₄O₅F₃⁻ + 3 H₂O", "free_energy_at_25_C_kJ_per_mol": {"ωB97M-V": -2.1, "PBE0-D3(BJ)": 0.5, "r²SCAN-D4": -7.6, "LC-ωPBE-D3(BJ)": 5.8, "ωB97M-V in C-PCM": -9.8}, "energy_without_thermal_terms_by_ωB97M-V_kJ_per_mol": -91.3, "centre": "Si6", "centre's_charge": 1.91, "centre's_neighbours": [{"atoms": "Si6–O5", "group": "O(Si), which leaves", "length_ang": 1.736, "bond_order": 0.52, "charge": -1.04, "hydrogen_bonds_accepted": 0}, {"atoms": "Si6–O7", "group": "OH", "length_ang": 1.677, "bond_order": 0.7, "charge": -0.92, "hydrogen_bonds_accepted": 0, "angle_from_the_leaving_atom": 91}, {"atoms": "Si6–O8", "group": "OH", "length_ang": 1.691, "bond_order": 0.66, "charge": -0.89, "hydrogen_bonds_accepted": 1, "angle_from_the_leaving_atom": 91}, {"atoms": "Si6–O9", "group": "OH", "length_ang": 1.689, "bond_order": 0.67, "charge": -0.89, "hydrogen_bonds_accepted": 1, "angle_from_the_leaving_atom": 89}, {"atoms": "Si6–F10", "group": "F", "length_ang": 1.755, "bond_order": 0.47, "charge": -0.67, "hydrogen_bonds_accepted": 0, "angle_from_the_leaving_atom": 178}]}, {"point": "saddle 2", "what": "Between the two ends of its descents, Si6–O5 breaks.", "unstable_mode_per_cm": "128i", "that_mode_mostly_changes": ["O5–Si6"], "free_energy_at_25_C_kJ_per_mol": {"ωB97M-V": 27.6, "PBE0-D3(BJ)": 29.7, "r²SCAN-D4": 20.9, "LC-ωPBE-D3(BJ)": 39.6, "ωB97M-V in C-PCM": 20.7}, "energy_without_thermal_terms_by_ωB97M-V_kJ_per_mol": -55.7, "centre": "Si6", "centre's_charge": 1.95, "centre's_neighbours": [{"atoms": "Si6–O5", "group": "O(Si), which leaves", "length_ang": 2.309, "bond_order": 0.21, "charge": -1.06, "hydrogen_bonds_accepted": 1}, {"atoms": "Si6–O7", "group": "OH", "length_ang": 1.634, "bond_order": 0.76, "charge": -0.93, "hydrogen_bonds_accepted": 0, "angle_from_the_leaving_atom": 85}, {"atoms": "Si6–O8", "group": "OH", "length_ang": 1.651, "bond_order": 0.73, "charge": -0.92, "hydrogen_bonds_accepted": 0, "angle_from_the_leaving_atom": 80}, {"atoms": "Si6–O9", "group": "OH", "length_ang": 1.645, "bond_order": 0.74, "charge": -0.92, "hydrogen_bonds_accepted": 0, "angle_from_the_leaving_atom": 87}, {"atoms": "Si6–F10", "group": "F", "length_ang": 1.648, "bond_order": 0.55, "charge": -0.63, "hydrogen_bonds_accepted": 0, "angle_from_the_leaving_atom": 176}]}, {"point": "the products' complex", "molecules": "SiHO₂F₂⁻ + SiH₃O₃F + 3 H₂O", "free_energy_at_25_C_kJ_per_mol": {"ωB97M-V": 4.3, "PBE0-D3(BJ)": -5.5, "r²SCAN-D4": -9.7, "LC-ωPBE-D3(BJ)": 11.7, "ωB97M-V in C-PCM": -4.4}, "energy_without_thermal_terms_by_ωB97M-V_kJ_per_mol": -77.2, "centre": "Si6", "centre's_charge": 1.99, "centre's_neighbours": [{"atoms": "Si6–O5", "group": "O(Si), which leaves", "length_ang": 3.597, "bond_order": 0, "charge": -1.07, "hydrogen_bonds_accepted": 2}, {"atoms": "Si6–O7", "group": "OH", "length_ang": 1.628, "bond_order": 0.77, "charge": -0.95, "hydrogen_bonds_accepted": 0}, {"atoms": "Si6–O8", "group": "OH", "length_ang": 1.616, "bond_order": 0.8, "charge": -0.96, "hydrogen_bonds_accepted": 0}, {"atoms": "Si6–O9", "group": "OH", "length_ang": 1.628, "bond_order": 0.77, "charge": -0.95, "hydrogen_bonds_accepted": 0}, {"atoms": "Si6–F10", "group": "F", "length_ang": 1.612, "bond_order": 0.61, "charge": -0.6, "hydrogen_bonds_accepted": 0}], "imaginary_modes_counted_as_real_per_cm": ["24i"]}], "barrier": {"at_25_C_kJ_per_mol": {"ωB97M-V": 37.2, "PBE0-D3(BJ)": 44.7, "r²SCAN-D4": 41.6, "LC-ωPBE-D3(BJ)": 43.8, "ωB97M-V in C-PCM": 38.4}, "range_over_the_methods_kJ_per_mol": 7.5, "that_range_as_percent_of_ωB97M-V's_barrier": 20, "by_ωB97M-V_it_runs": "from the reactants' complex to saddle 1", "its_parts_by_ωB97M-V_kJ_per_mol": {"energy_in_a_vacuum": 16.0, "the_continuum": 15.7, "zero_point_energy": 3.0, "thermal_enthalpy": -2.2, "minus_T_times_entropy": 4.7}, "the_same_rise_by_the_structures'_B3LYP-D4_kJ_per_mol": 49.9}, "rates": [{"celsius": 25, "barrier_by_ωB97M-V_kJ_per_mol": 37.2, "log10_of_the_rate_per_second_with_1_mol_per_L_of_etchant": {"ωB97M-V": 6.3, "PBE0-D3(BJ)": 5.0, "r²SCAN-D4": 5.5, "LC-ωPBE-D3(BJ)": 5.1, "ωB97M-V in C-PCM": 6.1}, "log10_of_the_dilute_rate_constant_from_the_separate_reactants_by_ωB97M-V_L_per_mol_s": 7.7}, {"celsius": 80, "barrier_by_ωB97M-V_kJ_per_mol": 42.4, "log10_of_the_rate_per_second_with_1_mol_per_L_of_etchant": {"ωB97M-V": 6.6, "PBE0-D3(BJ)": 6.2, "r²SCAN-D4": 6.6, "LC-ωPBE-D3(BJ)": 5.1, "ωB97M-V in C-PCM": 7.1}}], "net_reaction": {"about": "That bond's reaction with the neutral reagent, between separate molecules in the continuum with no explicit water, each at 1 mol/L but for water, which is pure. Against eight measured equilibria, ωB97M-V's net reactions are 28 kJ/mol (109%) too favourable for the four in which HF replaces a borate's OH, and 6 (47%) off on average for the rest. Against the NBS tables (Wagman et al., J. Phys. Chem. Ref. Data 11, Suppl. 2, 1982), ωB97M-V in SMD hydrates a lone HF 14 kJ/mol (43%) too weakly, and a water 4 kJ/mol (16%) too strongly, which by itself makes the side with HF too high.", "smiles": "F + O[Si](O)(O)O[Si](O)(F)F >> O[Si](O)(F)F + O[Si](O)(O)F", "free_energy_at_25_C_kJ_per_mol": {"ωB97M-V": -36.7, "PBE0-D3(BJ)": -35.0, "r²SCAN-D4": -39.1, "LC-ωPBE-D3(BJ)": -33.9, "CCSD(T)": -35.3, "ωB97M-V in C-PCM": -33.4}, "energy_without_thermal_terms_by_ωB97M-V_kJ_per_mol": -22.7}, "starts_in_the_search": 9961, "series": ["Si(OH)₃ bound to another Si through O, in which what changes is the group that leaves", "Si(OH)₃–OSi(OH)F₂ with each etchant"], "structures_ang": {"the separate cluster": ["O -1.873 1.685 -0.777", "Si -0.954 0.345 -0.823", "O -0.607 0.201 -2.406", "O -1.655 -0.974 -0.166", "O 0.406 0.544 0.062", "Si 1.476 0.082 1.145", "O 1.828 -1.475 0.961", "F 0.938 0.383 2.619", "F 2.775 0.997 1.005", "H -2.226 1.993 0.071", "H -0.064 -0.541 -2.711", "H -2.493 -1.302 -0.526", "H 2.450 -1.937 1.546"], "the reactants' complex": ["O -0.232 -0.876 -2.387", "Si -0.826 -1.620 -1.107", "F -2.198 -2.358 -1.480", "F 0.133 -2.834 -0.687", "O -1.098 -0.691 0.170", "Si -0.602 0.629 1.036", "O -1.802 1.723 1.076", "O -0.283 0.199 2.562", "O 0.755 1.191 0.303", "F 0.177 1.554 -2.165", "O -2.130 2.598 -1.456", "O 2.763 -0.753 0.375", "O 1.543 -1.764 2.621", "H -0.054 0.137 -2.355", "H -2.037 2.109 0.188", "H 0.368 -0.548 2.678", "H 0.640 1.418 -0.669", "H -1.287 2.232 -1.834", "H -2.841 2.132 -1.921", "H 2.157 0.019 0.297", "H 3.640 -0.373 0.536", "H 2.066 -1.502 1.822", "H 1.147 -2.620 2.396"], "saddle 1": ["O -0.287 3.221 0.763", "Si 1.136 2.488 0.664", "F 2.214 3.596 0.246", "F 1.630 2.025 2.120", "O 1.229 1.261 -0.337", "Si 0.699 -0.172 -0.998", "O 1.941 -0.447 -2.038", "O 0.612 -1.095 0.362", "O -0.753 0.335 -1.615", "F -0.033 -2.057 -2.095", "O -0.098 -3.694 -0.166", "O -2.278 1.553 0.424", "O -1.216 -0.213 2.268", "H -1.115 2.652 0.645", "H 1.764 -1.249 -2.558", "H 0.394 -2.055 0.271", "H -1.178 -0.401 -2.089", "H 0.662 -4.293 -0.201", "H -0.101 -3.211 -1.046", "H -1.935 1.116 -0.386", "H -2.038 0.919 1.144", "H -0.514 -0.551 1.664", "H -0.738 0.271 2.958"], "intermediate 1": ["O -2.629 1.097 0.370", "Si -1.287 1.701 -0.281", "F -1.723 2.647 -1.511", "F -0.675 2.773 0.756", "O -0.225 0.628 -0.723", "Si 1.423 0.288 -1.152", "O 1.328 1.316 -2.474", "O 1.955 0.874 0.342", "O 1.021 -1.347 -1.281", "F 3.081 -0.100 -1.572", "O -0.306 -2.223 1.006", "O -2.872 -1.501 0.619", "O 0.664 -0.112 2.544", "H -0.015 0.521 2.824", "H 2.153 1.357 -2.978", "H 2.914 0.814 0.455", "H 1.778 -1.904 -1.511", "H 0.148 -1.986 0.164", "H -0.006 -1.524 1.633", "H -2.736 0.099 0.450", "H -3.180 -1.914 -0.202", "H -1.935 -1.824 0.741", "H 1.124 0.320 1.783"], "saddle 2": ["O 2.711 -0.202 -0.591", "Si 1.435 -1.090 -1.035", "F 1.697 -1.407 -2.598", "F 1.601 -2.576 -0.374", "O -0.007 -0.553 -0.733", "Si -1.966 -1.372 0.176", "O -1.844 -0.122 1.221", "O -2.460 -1.097 -1.376", "O -1.132 -2.751 0.507", "F -3.420 -1.927 0.718", "O -0.387 1.993 -1.450", "O 2.481 1.265 1.600", "O -0.092 2.050 1.237", "H 1.547 1.592 1.546", "H -0.473 2.799 1.720", "H -1.728 -0.779 -1.926", "H -0.188 -2.789 0.293", "H -1.303 2.110 -1.744", "H -1.120 0.538 1.158", "H 2.645 0.342 0.249", "H 2.512 0.713 2.397", "H -0.291 1.016 -1.268", "H -0.218 2.247 0.273"], "the products' complex": ["O 1.553 -1.181 -1.809", "Si 1.002 0.225 -2.410", "F 2.200 1.315 -2.292", "F 0.958 -0.040 -4.006", "O -0.344 0.801 -1.844", "Si -2.212 -1.035 0.622", "O -1.186 -2.211 1.082", "O -2.210 -0.725 -0.964", "O -2.068 0.304 1.536", "F -3.661 -1.658 0.957", "O 1.392 -1.477 0.858", "O 1.696 1.056 1.683", "O -0.459 2.126 0.397", "H 0.937 1.534 1.266", "H -0.670 3.064 0.281", "H -1.472 -0.132 -1.348", "H -1.540 1.062 1.168", "H 2.072 -2.041 1.258", "H -0.216 -1.998 1.046", "H 1.510 -1.322 -0.826", "H 1.575 1.173 2.638", "H 1.533 -0.561 1.230", "H -0.391 1.719 -0.524"]}, "run_times": ["search by a learned potential (OrbMol-v2) plus a model of solvation, 3 runs (10 to 23 atoms): 153 to 1,378 s each on 16 vCPUs (AMD EPYC, Intel Xeon).", "convergence of saddles, with the descents to their ends, by B3LYP-D4 in C-PCM water, in PySCF, 2 runs (23 atoms): 395 to 481 s each on 8 vCPUs (AMD EPYC).", "relaxation of the lowest candidates by B3LYP-D4 in C-PCM water, in PySCF, 3 runs (23 atoms): 338 to 568 s each on 8 vCPUs (AMD EPYC, Intel Xeon).", "vibrations by B3LYP-D4 in C-PCM water, in PySCF, 6 runs (13 to 23 atoms): 144 to 811 s each on 16 vCPUs (AMD EPYC, Intel Xeon).", "relaxation of the lowest candidates by B3LYP-D4 in C-PCM water, in PySCF, 5 runs (2 to 13 atoms): 12 to 459 s each on 4 vCPUs (AMD EPYC, Intel Xeon).", "vibrations by B3LYP-D4 in C-PCM water, in PySCF, 4 runs (2 to 10 atoms): 7 to 75 s each on 4 vCPUs (AMD EPYC, Intel Xeon).", "search by a learned potential (OrbMol-v2) plus a model of solvation, 3 runs (2 to 8 atoms): 11 to 142 s each on 4 vCPUs (AMD EPYC).", "def2-TZVPD single points in PySCF, in four functionals in SMD water, and in ωB97M-V also in C-PCM and a vacuum, 10 runs (2 to 23 atoms): 11 to 1,372 s each on 4 vCPUs (AMD EPYC, Intel Xeon)."]}